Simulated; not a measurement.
{"formula": "Ca2TeF2", "space_group": "I4/mmm", "property": "refractive index and optical absorption", "method": {"name": "r²SCAN by independent particles, moved to HSE06's gap, without excitons, local fields, phonons or spin–orbit coupling", "program": "dft", "known_error": "In our tests on 54 crystals with direct gaps over 1.2 eV, it missed the refractive index measured below the gap by 3% on average, while Abbe numbers were about a quarter too high, and absorption near the edge was often only half the measured."}, "notes": ["If p, d or f levels of Te form a band edge, spin–orbit coupling mixes them, which can shrink the spread between polarisations.", "The onsets share the error of HSE06's gap. In our tests on 150 semiconductors to which it gave 1 to 4 eV, HSE06 missed the measured gap by 0.3 eV on average, and was up to about 1 eV too narrow in ionic ones.", "Coordinates of k are in the reciprocal axes of the conventional cell.", "The remaining notes are on the crystal's structure and ground state.", "The gap in r²SCAN is typically 20 to 30% too narrow, by our tests."], "caution": "Some of these results are doubtful; see the notes after them.", "values": {"refractive_index_at_long_wavelengths": 2.16, "electronic_permittivity": 4.66, "refractive_index_at_589_nm": 2.28, "refractive_index_at_589_nm_by_polarisation": {"across c": 2.36, "along c": 2.1}, "birefringence_at_long_wavelengths": 0.197, "birefringence_at_589_nm": 0.265, "abbe_number": null, "onset_of_direct_absorption_at_1_per_μm_eV": 3.35, "onset_above_band_gap_eV": 1.09, "onset_of_direct_absorption_at_10_per_μm_eV": 3.64, "direct_absorption_at_589_nm_per_μm": 0, "efficiency_of_an_ideal_solar_cell_0.5_μm_thick_by_direct_absorption_percent": 1.2}, "structure": {"cell": {"a": 3.957, "c": 12.455}, "sites": [["Ca", "4e", 0, 0, 0.351], ["Te", "2a", 0, 0, 0], ["F", "4d", 0, 0.5, 0.25]], "relaxed_in": "r²SCAN", "starting_structure": "a calculated one from the Alexandria database"}, "ground_state": {"method": "r²SCAN", "program": "dft", "energy_above_hull_meV_per_atom": 42, "magnetic_order": "none"}, "notes_on_the_results": {"notes": ["Every transition is moved up by 0.46 eV, which makes the least direct gap 3.34 eV, as in HSE06. The band gap in HSE06 is 2.26 eV, and without phonons nothing is absorbed between the two.", "The transition across r²SCAN's least direct gap, at the zone-boundary point k = (0, 0, 1), is allowed: its Kane energy 2|p|²/m is 4.04 eV, as a mean over polarisations (6.1 across c and 0.00 along c). That is summed over the 2 transitions within about 0.03 eV of the lowest.", "Some polarisation reaches 1 per μm at 3.34 eV, and at 4.24 eV all of them do, a spread of 0.89 eV. By axis, it is first reached at 3.34 eV across c and 4.24 eV along c.", "Up to 10 eV, the mean ε₂, smoothed by 0.1 eV, has peaks of 11 at 5.9 eV and 2.4 at 9.2 eV.", "The mean index rises by 0.0999 from 656 to 486 nm, for an Abbe number of 12.8, which doesn't count, since with phonons the crystal would absorb some of that light across its indirect gap.", "Sunlight (AM1.5G) offers 9.6 mA/cm² above the band gap of 2.26 eV, of which a film 500 nm thick on a mirror, with no reflection at its front, absorbs 0.7 by direct transitions. With only the radiative loss of a perfect absorber with that gap, a film's efficiency would be 1.2%. With so indirect a gap a real film also absorbs with a phonon's help, as silicon does, and could be far more efficient.", "Spin–orbit coupling, which is left out, narrows the least direct gap by 0.27 eV, and may move the onsets by as much."]}, "run_times": {"this_property": ["HSE06 single point with band energies (5 atoms, 147 k-points, bands at 4 k-points): 10 s on 16 vCPUs (AMD EPYC).", "r²SCAN single point with independent-particle optics (5 atoms, 147 k-points, 55 bands, k·p interpolation between the k-points): 23 s on 4 vCPUs (AMD EPYC).", "r²SCAN single point with independent-particle optics (5 atoms, 147 k-points, 1 k-point for the optics, 20 empty bands): 4 s on 4 vCPUs (AMD EPYC).", "Together these used 4.5 vCPU-minutes."]}}